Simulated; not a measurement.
{"formula": "Li6CdPb", "space_group": "R-3m", "property": "electric field gradients and quadrupole couplings", "method": {"name": "r²SCAN", "program": "dft", "known_error": "In our tests on 74 crystals, 83 quadrupole couplings of various elements lay typically 10% from the measured ones, and within 25% four times in five, though small ones can be far off."}, "notes": ["The gradients are for atoms at rest. Vzz is the tensor's principal value of largest size. A coupling is the size of eQVzz/h, for the isotope's tabulated quadrupole moment Q (Stone, IAEA, INDC(NDS)-0833, 2021). A site's number counts its element's sites in the structure's order.", "Spin–orbit coupling is left out, which can move the gradients at and beside Pb. In our tests it moved some heavy elements' by next to nothing, and Bi's in Bi₂Se₃ by over half.", "We haven't compared a gradient at Pb with measurement, so the known error doesn't cover it."], "caution": "Some of these results are doubtful; see the notes after them.", "structure": {"cell": {"a": 4.716, "c": 22.98}, "sites": [["Li", "6c", 0, 0, 0.1261], ["Li", "6c", 0, 0, 0.2452], ["Li", "6c", 0, 0, 0.375], ["Cd", "3a", 0, 0, 0], ["Pb", "3b", 0, 0, 0.5]], "relaxed_in": "r²SCAN", "starting_structure": "a calculated one from the Alexandria database"}, "values": {"sites": {"Li1": {"Vzz_1e21_V_per_m2": 0.07, "asymmetry": 0.0, "Vzz_axis": "along c (along its bonds to Cd and Li)", "isotope": "7Li", "quadrupole_coupling_size_MHz": 0.069, "highest_NQR_line_MHz": 0.035}, "Li2": {"Vzz_1e21_V_per_m2": 0.0}, "Li3": {"Vzz_1e21_V_per_m2": -0.05, "asymmetry": 0.0, "Vzz_axis": "along c (along its bonds to Li and Pb)", "isotope": "7Li", "quadrupole_coupling_size_MHz": 0.044, "highest_NQR_line_MHz": 0.022}, "Cd": {"Vzz_1e21_V_per_m2": 3.11, "asymmetry": 0.0}, "Pb": {"Vzz_1e21_V_per_m2": 11.3, "asymmetry": 0.0}}}, "ground_state": {"method": "r²SCAN", "program": "dft", "energy_above_hull_meV_per_atom": 19, "magnetic_order": "none"}, "notes_on_the_results": {"notes": ["At Li2, Vzz is under 0.005 in size, and is counted as zero.", "At Cd and Pb, a coarser mesh of k-points may change the gradient by up to a quarter, or by 0.04 × 10²¹ V/m² where it is small."]}, "run_times": {"this_property": ["r²SCAN single point with electric field gradients, 2 runs (8 atoms): 7 s (1,372 k-points) and 19 s (2,916 k-points) on 16 vCPUs (Intel Xeon)."]}}